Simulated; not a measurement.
{"formula": "SrIn2NpF8", "space_group": "Pmmm", "property": "effective masses", "method": {"name": "r²SCAN without spin–orbit coupling or phonons, as the bare bands' conductivity masses, averaged over each edge's carriers at 300 K", "program": "The DFT code and BoltzTraP2 26.3.1", "known_error": "We have no test on magnets or on bands as narrow as its electrons', whose masses depend strongly on the functional, and whose real carriers often hop as small polarons."}, "notes": ["A carrier's mass is the harmonic mean over directions.", "The distance to the next band is the least at one k-point, among the states within 0.1 eV of the edge.", "A density-of-states mass is that of one band with both spins which would hold as many carriers.", "The moments are held in their order, which a real crystal may have lost at 300 K. Another order, even of nearly the same energy, can halve or double a heavy mass.", "Values are capped at 50 mₑ. A heavier mass is only rough, and the interpolation's noise can make it far too light.", "In reality an actinide's 5f bands are much changed by spin–orbit coupling and by correlation, which are left out, so the figures for any edge that is made of them are only a rough guide.", "Coordinates of k are in the reciprocal axes of the conventional cell.", "The remaining notes are on the crystal's structure and ground state.", "A partly filled 5f shell has several states in r²SCAN, and a calculation can end in one that is up to 0.1 eV per atom above the lowest, with another gap and another ranking of the magnetic orders.", "The ground state's moments on neptunium are the spins alone, without the orbital moments that spin–orbit coupling brings. The real moments on neptunium, and their order, may be quite different, or they may vanish.", "r²SCAN puts the filled 5f levels of neptunium too high and the empty ones too low, so the real gap may be much wider than r²SCAN's, as it was by 1.5 to 2 eV in our tests of three dioxides.", "r²SCAN can choose the wrong magnetic order, or give one to a crystal that really has none."], "caution": "Some of these results are doubtful; see the notes after them.", "structure": {"cell": {"a": 3.984, "b": 6.597, "c": 8.063}, "sites": [["Sr", "1a", 0, 0, 0], ["In", "2t", 0.5, 0.5, 0.2325], ["Np", "1c", 0, 0, 0.5], ["F", "2o", 0.5, 0.2281, 0], ["F", "2p", 0.5, 0.1853, 0.5], ["F", "4u", 0, 0.1967, 0.2761]], "relaxed_in": "r²SCAN", "starting_structure": "a calculated one from the Alexandria database"}, "values": {"electron_mass_mₑ": "over 50", "electron_masses_by_direction_mₑ": {"along a": 38, "along c": "over 50", "along b": "over 50"}, "electron_density_of_states_mass_mₑ": 22, "effective_density_of_conduction_states_at_300_K_per_cm3": 2.5e+21, "conduction_bottom_at": "zone-boundary point k = (0.5, 0, 0.5)", "distance_to_the_next_conduction_band_of_its_spin_eV": 0.0, "distance_to_the_conduction_bottom_of_the_other_spin_eV": 0.86, "hole_mass_mₑ": 1.4, "hole_masses_by_direction_mₑ": {"along a": 1.2, "along b": 1.4, "along c": 1.6}, "hole_density_of_states_mass_mₑ": 0.82, "effective_density_of_valence_states_at_300_K_per_cm3": 1.9e+19, "valence_top_at": "zone-boundary point k = (0.5, 0.5, 0)", "distance_to_the_next_valence_band_of_its_spin_eV": 0.41, "distance_to_the_valence_top_of_the_other_spin_eV": 0.16}, "ground_state": {"method": "r²SCAN", "program": "dft", "energy_above_hull_meV_per_atom": 127, "magnetic_order": "ferromagnetic", "kind_of_order_is_decided_in_this_method": false}, "notes_on_the_results": {"notes": ["The conduction band comes within 0.02 eV of its bottom at the zone-boundary point k = (0.5, 0.5, 0) too.", "Electrons, whose edge lies at the zone-boundary point k = (0.5, 0, 0.5): 37.5 mₑ along a, 110 along c and 110 along b, with a harmonic mean of 66. Their band comes within 0.02 eV of that edge at the zone-boundary point k = (0.5, 0.5, 0), where the gap counts as direct. Their density-of-states mass, that of one band with both spins which would hold as many carriers as all their valleys do, is 21.7 mₑ. At the edge's own wavevector, the next band of its spin lies 0.05 eV higher. Among the states within 0.1 eV of the edge, that vertical distance falls to zero. The other spin's edge lies about 0.86 eV higher.", "The gap of these bands, 0.84 eV, is well under HSE06's, 2.03, so their edges may be other states than the real ones, or have other shapes.", "The remaining notes are on the crystal's structure and ground state.", "The magnetic order is undecided, since the lowest states are too close to rank with confidence.", "The gap depends on the order: in r²SCAN and on the same k-points, another state, with opposed spins and no net moment, has a gap that is 0.05 eV wider."]}, "run_times": {"this_property": ["r²SCAN single point with band energies, 5 runs (12 atoms, 200 k-points, spin-polarised): from 13 s (bands at 71 k-points) to 66 s (bands at 320 k-points) on 16 vCPUs, summing to 3.4 min.", "BoltzTraP2, band interpolation and Boltzmann transport (12 atoms, 6 bands, 234 irreducible k-points): 4 s on 4 vCPUs (AMD EPYC).", "Together these used 54 vCPU-minutes."]}}